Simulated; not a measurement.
{"formula": "Nb12Ga3Sn", "space_group": "Pmmm", "property": "optical response and colour of a metal", "method": {"name": "r²SCAN", "program": "dft", "known_error": "In our tests on 21 metals, its reflectance near 633 nm missed the measured one by 4 percentage points in the median, but by 19 to 28 in copper, TiN and AuAl₂, and in an earlier test by 38 in VN."}, "notes": ["The spectrum is that of independent particles, without local fields or spin–orbit coupling. The free electrons' damping isn't calculated, but taken as 0.1 eV. The transitions between bands are smeared by 0.1 eV, and their lifetimes, which would smooth peaks and dips, are left out.", "A reflectance is a flat surface's at normal incidence, and the colour is that of its mirror reflection in daylight. They and ε are means over polarisations. The film is free-standing and has that mean ε, and the sunlight is AM1.5G. The sphere is far smaller than the wavelength, and a value for a range is a mean over photon energy. The dip is the lowest clear local minimum from 390 to 750 nm, and its place is only rough.", "The lowest plasmon is taken as the first energy at which ε₁ rises through zero with an ε₂ under 2, or under 5 if that zero is sharp. The strongest peak of energy loss can lie far higher. Over 8 eV ε₁ often grazes zero, so the plasmon can be many eV wide, and another zero could have counted. Its energy hasn't been tested against measurement."], "structure": {"cell": {"a": 5.193, "b": 5.208, "c": 10.395}, "sites": [["Nb", "2i", 0.2591, 0, 0], ["Nb", "2j", 0.2397, 0, 0.5], ["Nb", "2r", 0, 0.5, 0.1219], ["Nb", "2r", 0, 0.5, 0.3687], ["Nb", "4v", 0.5, 0.2478, 0.2424], ["Ga", "1f", 0.5, 0.5, 0], ["Ga", "2q", 0, 0, 0.2511], ["Sn", "1h", 0.5, 0.5, 0.5]], "relaxed_in": "r²SCAN", "starting_structure": "a calculated one from the Alexandria database"}, "values": {"unscreened_plasma_energy_of_free_electrons_eV": 3.16, "least_unscreened_plasma_energy_over_polarisations_eV": 3.1, "polarisation_of_plasmon_and_onset": "none, as they are those of the mean ε", "lowest_plasmon_eV": 19.27, "interband_onset_eV": null, "reflectance_percent": {"450 nm": 54, "550 nm": 58, "633 nm": 59, "650 nm": 58}, "permittivity_at_633_nm": {"ε1": 0.43, "ε2": 28}, "dip_in_reflectance": {"wavelength_nm": 480, "reflectance_percent": 53}, "interband_ε2": {"0.5 eV": 117, "0.75 eV": 64, "1 eV": 30, "1.25 eV": 33, "1.5 eV": 30, "2 eV": 28, "3 eV": 23, "5 eV": 10}, "colour_CIELAB": {"L*": 80, "a*": 1, "b*": 3, "C*": 3}, "sunlight_absorbed_by_an_opaque_piece_percent": 37, "daylight_through_a_10_nm_film_percent": 18, "width_of_hyperbolic_range_eV": 0.0, "absorption_of_a_small_sphere_in_water_um2_per_um3": {"400 to 700 nm": 11, "700 to 1350 nm": 4.6}, "mean_interband_ε2_from_800_to_2500_nm": 48}, "ground_state": {"method": "r²SCAN", "program": "dft", "energy_above_hull_meV_per_atom": 40, "magnetic_order": "none"}, "notes_on_the_results": {"notes": ["The free electrons' plasma energy is 3.16 eV (3.1 along a, 3.2 along b and 3.2 along c). The mean ε₁ first rises through zero at 1.72 eV, but with an ε₂ of 27 that is too damped to count as a plasmon. The lowest zero that is sharp, or has little loss, is the plasmon at 19.27 eV.", "The mean ε₂ of the transitions between bands is already over 1 at 0.3 eV, the lowest energy that is looked at, so no onset is given. A clear window, in which it stays under 1 just above the plasmon, is looked for only where the plasmon lies under 5 eV.", "At 633 nm, by axis, ε is −0.36 + 27i along a, 0.05 + 27i along b and 1.6 + 29i along c.", "The absorption of a small sphere of it in water has no strong, clear peak between 0.5 and 5 eV, but rises to 53 μm² per μm³ by 5 eV. The sphere's plasmon needs ε₁ near −3.5 and a small ε₂.", "From 1.64 eV to 1.83 eV, ε₁ is negative for one polarisation and positive for another, and that is the widest of several such stretches. But to count as hyperbolic it has to be larger in size than ε₂ in both, and no such range is 0.05 eV wide. Within that stretch it comes nearest at 1.75 eV, where ε is −1.7 + 26i along a, 1.8 + 27i along b and 1.3 + 27i along c."]}, "run_times": {"this_property": ["r²SCAN single point with independent-particle optics (16 atoms, 216 k-points, 250 bands, k·p interpolation between the k-points): 5.0 min on 4 vCPUs (Intel Xeon)."]}}